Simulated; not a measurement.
{"formula": "Cs8Br3Cl4", "space_group": "C2/m", "property": "magnetic ground state among collinear orders", "method": {"name": "r²SCAN+rVV10", "program": "dft", "known_error": "On insulators without a U in our tests, it told rightly whether a magnet has a net moment or is an antiferromagnet in 124 of 135, missed measured ordered moments by 0.4 μB on average, and gave an order to 9 of 22 that really have none. Its competing phases and elements may have used any of our builds. Put on one zero, their energies agreed within 0.13 meV per atom in nine of ten, but about one magnetic run in fifty ended in another state."}, "notes": ["The moments are spins alone, and a site's is that within a sphere whose radius is about 0.4 of its atom's shortest bond.", "A label such as Cs2 counts that element's sites, in the structure's order."], "caution": "Some of these results are doubtful; see the notes after them.", "values": {"magnetic_order": "antiferromagnetic", "kind_of_order_is_decided_in_this_method": true, "net_moment_μB_per_formula_unit": 0.0, "site_moments_μB": {"Cs2": [0.02, -0.02], "Cs3": [0.02, -0.02], "Cs4": [0.02, -0.02]}, "list_of_orders": [{"order": "spins opposed in none of the Cs3–Cs4 pairs at 4.85 Å, half of the Cs2–Cs4 pairs at 4.93 Å, half of the Cs4–Cs4 pairs at 6.97 Å, half of the Cs3–Cs3 pairs at 6.98 Å and half of the Cs2–Cs2 pairs at 7.09 Å", "energy_meV_per_magnetic_atom": -3.0}, {"order": "spins opposed in all of the Cs3–Cs4 pairs at 4.85 Å, half of the Cs2–Cs4 pairs at 4.93 Å, all of the Cs4–Cs4 pairs at 6.97 Å, all of the Cs3–Cs3 pairs at 6.98 Å and half of the Cs2–Cs2 pairs at 7.09 Å", "energy_meV_per_magnetic_atom": -2.8}, {"order": "the ground state's order (spins opposed in all of the Cs3–Cs4 pairs at 4.85 Å, all of the Cs2–Cs4 pairs at 4.93 Å, half of the Cs4–Cs4 pairs at 6.97 Å, half of the Cs3–Cs3 pairs at 6.98 Å and half of the Cs2–Cs2 pairs at 7.09 Å)", "energy_meV_per_magnetic_atom": -2.4}, {"order": "parallel spins", "energy_meV_per_magnetic_atom": 0}]}, "structure": {"cell": {"a": 14.167, "b": 14.17, "c": 10.024, "beta": 135}, "sites": [["Cs", "4g", 0, 0.2542, 0], ["Cs", "4h", 0, 0.2537, 0.5], ["Cs", "4i", 0.2574, 0, 0.5081], ["Cs", "4i", 0.2585, 0, 0.0082], ["Br", "2a", 0, 0, 0], ["Br", "4e", 0.25, 0.25, 0], ["Cl", "2b", 0, 0.5, 0], ["Cl", "2d", 0, 0.5, 0.5], ["Cl", "4f", 0.25, 0.25, 0.5]], "relaxed_in": "r²SCAN+rVV10", "starting_structure": "a calculated one from the Alexandria database"}, "ground_state": {"method": "r²SCAN+rVV10", "program": "dft", "energy_above_hull_meV_per_atom": 55}, "notes_on_the_results": {"notes": ["By their coarse meshes of k-points, the list's energies can be several meV off.", "Spins are opposed in all of the Cs3–Cs4 pairs at 4.85 Å and in all of the Cs2–Cs4 pairs at 4.93 Å. Each spin is spread over several atoms or lies between them. The spin density's absolute value adds up to 0.96 μB per formula unit, and the moments within atomic spheres, without their signs, to 0.11. The state that counts as parallel spins has a net moment of 1.00 μB per formula unit.", "This is the lowest state found from 21 collinear starts. The list's distances and energies, per magnetic atom, are from rougher runs with fewer k-points, on the structure relaxed from parallel spins. With the full k-points, and relaxed only where that promised a gain, this state lies 1.3 meV per magnetic atom below parallel spins. Relaxing this order promised next to no gain, so its structure is the one to which the parallel start relaxed. Most of the moment lies outside the spheres of the atoms that count as magnetic, so these energies aren't couplings between those atoms' spins. The list leaves out the starts that lost their opposed spins, or that were compared only on other k-points, and some higher states. With the full k-points, the start that is lowest in the list ends 0.2 meV per magnetic atom above this order, before either is relaxed. On the structure relaxed from parallel spins, this order lies 1.3 meV per magnetic atom below them with the full k-points, and 1.3 below them with a finer mesh. The atoms that count as magnetic here are 3/4 of the Cs."]}}